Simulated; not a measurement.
{"formula": "RbPrNb2O7", "space_group": "Imma", "property": "band gap under pressure", "method": {"name": "r²SCAN, from cells of slightly less and more volume with the shape and atoms relaxed, at 0 K", "program": "our DFT code", "known_error": "In our tests of r²SCAN on nine mostly stiff crystals without moments, the gap's dE/d ln V was on average 1.0 eV from the measured one and its dE/dP 7 meV per GPa, though a soft crystal's error per GPa can be many times that; none of those tests used our PAW files with 4f in the core."}, "notes": ["With 4f held in the core, the band edges are those of the other electrons, and the real crystal may have a 4f level between them.", "The remaining notes are on the crystal's structure and ground state.", "Pr is calculated as trivalent, with its 4f electrons held in the core, so their moment and levels are left out. Its PAW file is pslibrary's, regenerated with an added f projector that was set by agreement with VASP.", "Pr's filled 4f level can really lie above the anions' bands, and narrow the gap greatly.", "The gap in r²SCAN is usually too narrow, unless a real 4f level lies inside it."], "caution": "Some of these results are doubtful; see the notes after them.", "values": {"gap_slope_with_pressure_meV_per_GPa": 15.8, "gap_slope_with_log_volume_eV": -1.24, "least_direct_gap_slope_with_log_volume_eV": -1.91, "hydrostatic_bulk_modulus_GPa": 78.4}, "structure": {"cell": {"a": 5.463, "b": 22.111, "c": 5.523}, "sites": [["Rb", "4a", 0, 0, 0], ["Pr", "4e", 0, 0.25, 0.0108], ["Nb", "8h", 0, 0.1475, 0.5045], ["O", "4e", 0, 0.25, 0.4362], ["O", "8g", 0.25, 0.1556, 0.25], ["O", "8g", 0.25, 0.6766, 0.25], ["O", "8h", 0, 0.0685, 0.5545]], "relaxed_in": "r²SCAN", "starting_structure": "a calculated one from the Materials Project"}, "ground_state": {"method": "r²SCAN", "program": "our DFT code", "energy_above_hull_meV_per_atom": 25, "band_gap_eV": 2.43, "magnetic_order_without_4f_moments": "none"}, "notes_on_the_results": {"notes": ["With 2% less and more volume (steps of 0.02 in ln V), and the shape and atoms relaxed, the pressure changes by +1.67 and −1.46 GPa, which is a bulk modulus of 78.4 GPa. Each 1% of volume changes a by 0.20%, b by 0.67% and c by 0.13%.", "The r²SCAN gap changes by +25 meV when squeezed and by −25 meV when stretched, so dE/d ln V is −1.24 eV and dE/dP is 15.8 meV per GPa.", "The least direct gap changes by +40 meV when squeezed and by −37 meV when stretched, so its dE/d ln V is −1.91 eV and its dE/dP is 24.3 meV per GPa.", "A small strain leads to a lower energy, so the structure may be unstable, and these results are for it with its symmetry kept."]}, "run_times": {"this_property": ["Our DFT code, r²SCAN relaxation in a fixed cell, 6 runs (22 atoms, 147 k-points): from 21 s (4 steps) to 36 s (5 steps) on 16 vCPUs (AMD EPYC), summing to 2.7 min.", "Our DFT code, r²SCAN single point with band energies, 3 runs (22 atoms, bands at 32 k-points): from 7 s to 10 s (both of those: 25 k-points) on 16 vCPUs (AMD EPYC), summing to 27 s.", "Together these used 51 vCPU-minutes."]}}